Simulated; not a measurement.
{"formula": "HfO2", "space_group": "P4_2/nmc", "property": "point defect", "of": {"defect": "F on O's site"}, "method": {"name": "r²SCAN supercell at one k-point, searched from several starting structures in PBEsol, corrected for its size, and set against HSE06's band edges", "program": "VASP 6.6.1, with our DFT code for the band edges and the permittivity, and pydefect 0.10.1 for the correction", "known_error": "Twenty donors' levels were 0.15 eV from measured ones on average, but the seven deeper than 0.1 eV were 0.4 off and the worst 1.4; formation energies were 0.5 eV off for Schottky and Frenkel pairs, nearly all in halides, and a like calculation of neutral oxygen vacancies was 0.8 eV off."}, "notes": ["Charges from +1 to −3 were calculated, in a supercell of 60 atoms whose images lie 9.5 Å apart. There, at one mean-value k-point, away from Γ, VASP relaxed 18 defect structures with PBEsol, and then, with r²SCAN, the best at each charge that the defect held. A relaxation stops, often at its first step in the second functional, once it is predicted to gain under 4 meV more in the first or 8 meV in the second, and that gain is counted. One that runs out of steps may have up to 50 meV left. The size correction (after Kumagai and Oba) uses a static permittivity of 17 to 174 by axis.", "Only the nearest neighbours are listed, so longer bonds may be left out.", "The remaining notes are on the crystal's structure and ground state.", "The gap in r²SCAN is typically 20 to 30% too narrow, by our tests."], "caution": "Some of these results are doubtful; see the notes after them.", "structure": {"origin_choice": 2, "cell": {"a": 3.577, "c": 5.203}, "sites": [["Hf", "2a", 0.75, 0.25, 0.75], ["O", "4d", 0.25, 0.25, 0.0539]], "relaxed_in": "r²SCAN", "starting_structure": "a calculated one from the Materials Project"}, "values": {"stable_charges": null, "transition_levels": null, "formation_energy_with_fermi_level_at_valence_band_top_eV": null, "formation_energy_with_fermi_level_in_mid_gap_eV": null}, "ground_state": {"method": "r²SCAN", "program": "our DFT code", "energy_above_hull_meV_per_atom": 48, "magnetic_order": "none"}, "notes_on_the_results": {"notes": ["The band edges are HSE06's, by our DFT code, 6.4 eV apart. Aligned by the mean electrostatic potential, HSE06's valence-band top lies 0.68 eV below r²SCAN's, and its conduction-band bottom 0.44 eV above r²SCAN's, whose gap is 5.25 eV with the supercell's settings. These values leave out spin–orbit coupling, which hardly changes the ground state's gap. Unless it is said below, a deep level stays put while those edges move, so its depth changes by that edge's shift.", "The defect's levels aren't settled, since at a charge of −1, −2 and −3 the whole cell rearranged. Started from the same rearrangement, the perfect supercell gains nothing that matters in PBEsol, so the rearrangement is the defect's own, and reaches too far for this cell.", "The study goes on without counting those runs of the defect, so none of the numbers below is settled. That leaves no calculated state at a charge of −2, though one there may be stable. It may lie far lower, so any formation energy below may be far too high, and any charge beyond those that were calculated is a guess. As the Fermi level rises through the gap, the defect's charge goes from +1 to −3. (+1/−3) isn't settled: at a charge of −2, a state that holds its hole may be missing. Whatever that state's energy, the charges −1 and −3 cross 5.32 eV above the valence-band top and 1.05 eV below the conduction-band bottom. The charge of +1 may not be stable at all, since the state at a charge of −2 may lie lower.", "At a charge of +1, it has 4 Hf at 2.14 to 2.60 Å and 5 O at 2.48 to 2.54 Å, where O had 4 Hf at 2.06 to 2.39 Å and 5 O at 2.59 Å. At a charge of −3, it has 4 Hf at 2.15 to 2.62 Å and 6 O at 2.30 to 2.52 Å, where O had 4 Hf at 2.06 to 2.39 Å and 1 O at 2.59 Å (of which 1 Hf is now 3.83 Å away), and lies 1.6 Å off the site.", "Formation energy, not settled: −1.45 eV with the Fermi level in mid-gap (−4.63 eV at the valence-band top and −2.01 eV at the conduction-band bottom), under the conditions of growth that favour the defect most, with chemical potentials, counted from the elements at 0 K, of −5.07 eV for F and −5.59 eV for O, in equilibrium with solid HfF₄ from the Materials Project and solid Hf₃O (structure by analogy). Where the energy is below zero, the defect would form until it had moved the Fermi level.", "At a charge of 0 the defect can capture a hole from the valence-band top, which frees 5.92 eV. Its luminescence isn't settled, since its levels aren't, so these numbers are only for information. The atoms then move, by 3.7 amu^½ Å in mass-weighted distance, and give 1.01 eV to phonons, so the emission peaks at 4.91 eV. Of that relaxation, 0.32 eV is the correction for the cell's size, mostly for the ions' polarisation beyond it. The motion and its forces are only those within the cell. By the forces that set off that motion, the phonons' mean energy is 57 meV, and so the Huang–Rhys factor is 18. That makes the band 0.56 eV wide at half its height in the cold, and 0.63 eV at 300 K. The two states' parabolas cross 6.0 eV up, which is the classical barrier to capture without light. Any error in HSE06's gap passes into these energies. This capture is at the level (+1/0), 5.92 eV above the valence-band top and 0.45 eV below the conduction-band bottom. That isn't among the levels above, since the state at a charge of 0 misses being stable by 0.49 eV where it comes nearest. In that state the electron traps itself. 42% of its orbital is on one Hf, with 14% in all on two more Hf nearby. The first Hf's 7 bonds to O, of 2.01 to 2.48 Å, change by between −0.11 and +0.26 Å, and its bond to F, of 2.14 Å, lengthens by 0.03 Å.", "At a charge of −1, −2 and −3 at least one starting structure didn't settle, or rearranged the whole cell, and is left out.", "These further numbers aren't settled. States at a charge of −1, −2 and −3 aren't counted, since the whole cell rearranged. If they are counted, then by r²SCAN's own states, at +1, 0, −1, −2 and −3, without the trapped one, the metastable (−2/−3) lies 2.15 eV below the conduction-band bottom, (+1/−3) lies 1.18 eV below the conduction-band bottom, the uncounted state at a charge of −1 misses being stable by 0.46 eV and the uncounted state at a charge of −2 misses being stable by 0.98 eV.", "The remaining notes are on the crystal's structure and ground state.", "The crystal lies 48 meV per atom above another structure of this formula, a measured one (COD 1528988) in space group P2_1/c."]}, "run_times": {"this_property": ["Our DFT code, r²SCAN single point (6 atoms, 150 k-points): 5 s on 4 vCPUs (AMD EPYC).", "Our DFT code, HSE06 single point with band energies (6 atoms, 72 k-points, bands at 3 k-points): 16 s on 16 vCPUs (AMD EPYC).", "Our DFT code, r²SCAN single point with band energies (6 atoms, 256 k-points, bands at 4 k-points): 7 s on 4 vCPUs (AMD EPYC).", "Our DFT code, r²SCAN DFPT Γ-point phonons, permittivity and Born charges with their ground state (6 atoms, 150 k-points, further k-points of its own for the field's response): 28 s on 4 vCPUs (AMD EPYC).", "pydefect, finite-size charge corrections, 27 runs: 2 to 3 s each on 4 vCPUs, summing to 61 s.", "Its runs, timed or not, include those on the perfect crystal, and any on an element, but not those behind its hull of competing phases."]}}